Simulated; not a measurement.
{"formula": "C8H10O4", "space_group": "P2_1/c", "property": "relaxed structure and formation energy", "method": {"name": "r²SCAN+rVV10", "program": "dft", "known_error": "On molecular and organic crystals with hydrogen in our tests, none with a Hubbard U, it put 14 formation energies 0.1 eV per atom below their measured enthalpies, and made volumes 5% too small, on average. Its competing phases and elements may have used any of our builds. Put on one zero, their energies agreed within 0.13 meV per atom in nine of ten, but about one magnetic run in fifty ended in another state."}, "notes": ["The hull is built from a list of measured and predicted phases of these elements, in the same method. Most of those were relaxed by a learned potential and then loosely by DFT, which in a few left the potential's cell as it was.", "The formation energy leaves out zero-point energy, which matters with so much hydrogen.", "The cohesive energy is relative to free atoms, and not to free molecules.", "An organic compound can lie far above the hull and still keep, since its bonds change only over high barriers.", "The groups are judged by their atoms' distances, and leave out bonds to metals.", "A label such as C1 counts that element's sites, in the structure's order.", "The formation energy is relative to graphite, H₂ molecules and O₂ molecules.", "Our list of phases has no other structure of this formula, so none was compared.", "In a crystal of molecules, the gap in r²SCAN+rVV10 was typically 35 to 45% narrower than by G₀W₀ in our tests."], "caution": "Some of these results are doubtful; see the notes after them.", "values": {"formation_energy_eV_per_atom": -0.438, "energy_above_hull_meV_per_atom": 173, "cohesive_energy_eV_per_atom": 4.82, "band_gap_eV": 2.18, "gap_is_direct": true, "least_direct_gap_eV": 2.18, "density_g_per_cm3": 1.51, "volume_Å3_per_atom": 8.53, "magnetic_order": "none", "covalent_groups_of_non_metals_per_formula_unit": {"C8H10O4": 1}, "dimensions_of_bonding": 0, "is_polar": false, "nearest_neighbours_Å": {"H–O": 1.02, "C–H": 1.08, "C–O": 1.24, "C–C": 1.36}, "neighbours": {"C1": "1 H at 1.08 Å and 2 C at 1.36 and 1.43 Å (C–C–C 128°)", "C2": "3 C (1 at 1.36, 1 at 1.48 and 1 at 1.49 Å)", "C3": "3 H at 1.09 Å and 1 C at 1.49 Å", "C4": "2 O at 1.24 and 1.31 Å (122° apart) and 1 C at 1.48 Å", "H1, H2, H3 and H5": "1 C at 1.08 to 1.09 Å", "H4": "1 O at 1.02 Å, facing 1 O at 1.57 Å (O–H···O 176°)", "O1": "1 H at 1.02 Å and 1 C at 1.31 Å", "O2": "1 C at 1.24 Å"}, "lowest_mixture_of_other_formulas": [{"formula": "H2O", "space_group": "R-3", "share_of_atoms": 0.545, "formation_energy_eV_per_atom": -1.067, "structure_is_from": "the Materials Project"}, {"formula": "C", "share_of_atoms": 0.341}, {"formula": "CH4", "space_group": "I-43m", "share_of_atoms": 0.114, "formation_energy_eV_per_atom": -0.258, "structure_is_from": "the Materials Project"}], "energy_above_that_mixture_meV_per_atom": 173}, "measured": ["The calculation began from the structure of COD 7105780 (Chem.Commun., 2011, doi:10.1039/c0cc02204g).", "Measured: volume 9.38 Å³/atom (293 K, diffraction)."], "structure": {"cell": {"a": 3.637, "b": 8.041, "c": 12.985, "beta": 98.8}, "sites": [["C", "4e", -0.0011, 0.0107, 0.4451], ["C", "4e", 0.1278, 0.1419, 0.395], ["C", "4e", 0.1132, 0.1383, 0.2794], ["C", "4e", 0.2923, 0.2039, 0.944], ["H", "4e", 0.0437, 0.7446, 0.257], ["H", "4e", 0.1147, 0.0908, 0.6045], ["H", "4e", -0.0163, 0.4752, 0.7458], ["H", "4e", 0.3791, 0.0651, 0.0648], ["H", "4e", 0.3916, 0.1485, 0.2585], ["O", "4e", 0.2577, 0.1754, 0.0417], ["O", "4e", 0.4509, 0.1051, 0.8922]], "relaxed_in": "r²SCAN+rVV10", "before_relaxation": {"source": "a measured one from the Crystallography Open Database", "space_group": "P2_1/c", "cell": {"a": 3.898, "b": 7.879, "c": 13.515, "beta": 95.97}, "sites": [["C", "4e", 0.018, 0.0024, 0.4469], ["C", "4e", 0.1603, 0.1312, 0.3978], ["C", "4e", 0.1982, 0.1188, 0.2835], ["C", "4e", 0.3036, 0.2118, 0.9385], ["H", "4e", 0.0042, 0.6824, 0.2583], ["H", "4e", 0.0696, 0.0996, 0.5963], ["H", "4e", 0.2091, 0.5085, 0.7639], ["H", "4e", 0.3782, 0.0923, 0.0576], ["H", "4e", 0.4154, 0.1795, 0.2703], ["O", "4e", 0.2879, 0.1881, 0.0335], ["O", "4e", 0.4414, 0.0992, 0.8926]]}}, "notes_on_the_results": {"notes": ["DFT reaches this structure both by itself and after a learned potential has taken the relaxation's first steps. No distortion of lower symmetry was looked for, except any that an order of spins or orbitals brings, so the crystal may be unstable against one.", "Its volume ends 9% smaller and its cell's a ends 7% shorter than in the measured structure from which it began. The calculation leaves out thermal and zero-point expansion.", "The strongest bonds, judged by their lengths, form separate C₈H₁₀O₄ groups, and the shortest contact between those is H–O at 1.57 Å. Between atoms other than H it is O–O at 2.58 Å.", "No moments survive from a start with parallel spins.", "The band gap is direct, at Γ."]}, "run_times": {"relaxation_and_ground_state": ["The learned potential PET-MAD, first guess at the structure, which DFT may not use (44 atoms): 16 s on 4 vCPUs (AMD EPYC).", "r²SCAN+rVV10 single point, 2 runs (44 atoms, 24 k-points, spin-polarised): 5 to 11 s each on 16 vCPUs.", "r²SCAN+rVV10 relaxation, 5 runs (44 atoms): from 6 s (16 k-points, 12 steps) to 26 s (24 k-points, 14 steps) on 16 vCPUs, summing to 75 s.", "r²SCAN+rVV10 single point with band energies, 2 runs (44 atoms, 36 k-points): 13 s (bands at 7 k-points) and 21 s (bands at 107 k-points) on 16 vCPUs (Intel Xeon).", "Together these used 34 vCPU-minutes."]}}